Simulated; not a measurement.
{"formula": "RuGa3", "space_group": "P4_2/mnm", "property": "point defect", "of": {"defect": "Sn on Ga's site", "site": ["Ga", "8j", 0.3455, 0.3455, 0.2655]}, "method": {"name": "r²SCAN supercell at one k-point, searched from several starting structures in PBEsol, corrected for its size, and set against HSE06's band edges", "program": "VASP 6.6.1, with our DFT code for the band edges and the permittivity, and pydefect 0.10.1 for the correction", "known_error": "Twenty donors' levels were 0.15 eV from measured ones on average, but the seven deeper than 0.1 eV were 0.4 off and the worst 1.4; formation energies were 0.5 eV off for Schottky and Frenkel pairs, nearly all in halides, and a like calculation of neutral oxygen vacancies was 0.8 eV off."}, "notes": ["Charges from +1 to −1 were calculated, in a supercell of 64 atoms whose images lie 11.3 Å apart. There, at one mean-value k-point, away from Γ, VASP relaxed twelve defect structures with PBEsol, and then, with r²SCAN, the best at each charge that the defect held. A relaxation stops, often at its first step in the second functional, once it is predicted to gain under 4 meV more in the first or 8 meV in the second, and that gain is counted. One that runs out of steps may have up to 50 meV left. The size correction (after Kumagai and Oba) uses a static permittivity of 31 to 40 by axis. Of two sites it is on the one that is lowest at a charge of +1, by 0.26 eV in PBEsol. Its other charges were started only there, and on another site its levels may differ.", "Only the nearest neighbours are listed, so longer bonds may be left out.", "The remaining notes are on the crystal's structure and ground state.", "In an intermetallic compound, boride, carbide or silicide of a transition metal, the gap in r²SCAN can be too wide as well as too narrow."], "values": {"host_band_gap_eV": 0.8, "stable_charges": null, "transition_levels": [{"charges": "+1/-1", "above_valence_band_eV": null, "below_conduction_band_eV": null}], "formation_energy_with_fermi_level_at_valence_band_top_eV": {"+1": -0.08, "0": 0.62, "-1": 1.19}, "formation_energy_with_fermi_level_in_mid_gap_eV": 0.32, "growth_for_these_energies": {"favours_the_defect": "most", "chemical_potentials_from_elements_at_0_K_eV": {"Sn": 0.0, "Ga": -0.28}, "in_equilibrium_with": ["elemental Sn", "solid RuGa₂ from the Materials Project"]}, "capture_of_a_carrier": {"charge_before": -1, "captures": "hole", "zero_phonon_line_eV": 0.57, "relaxation_energy_eV": null, "mean_phonon_energy_meV": null, "huang_rhys_factor": null, "classical_barrier_to_nonradiative_capture_eV": null, "emission_peak_if_radiative_eV": null, "emission_width_at_300_K_eV": null}}, "structure": {"cell": {"a": 6.461, "c": 6.727}, "sites": [["Ru", "4f", 0.1598, 0.1598, 0], ["Ga", "4c", 0, 0.5, 0], ["Ga", "8j", 0.3455, 0.3455, 0.2655]], "relaxed_in": "r²SCAN", "starting_structure": "a measured one from the Crystallography Open Database"}, "ground_state": {"method": "r²SCAN", "program": "our DFT code", "energy_above_hull_meV_per_atom": 0, "magnetic_order": "none"}, "notes_on_the_results": {"notes": ["Aligned by the mean electrostatic potential, HSE06's valence-band top lies 0.12 eV below r²SCAN's, and its conduction-band bottom 0.09 eV above r²SCAN's, whose gap is 0.59 eV with the supercell's settings. Unless it is said below, a deep level stays put while those edges move, so its depth changes by that edge's shift.", "At a charge of +1, it has 3 Ru at 2.52 to 2.62 Å and 3 Ga at 2.92 to 3.01 Å, where Ga had 3 Ru at 2.46 to 2.57 Å and 3 Ga at 2.82 to 2.91 Å. At a charge of −1, it has 3 Ru at 2.61 to 2.76 Å and 4 Ga at 2.68 to 3.10 Å, where Ga had 3 Ru at 2.46 to 2.57 Å and 5 Ga at 2.82 to 3.03 Å (of which 2 Ga are now 3.21 Å away), and lies 0.6 Å off the site.", "At a charge of −1 the defect can capture a hole from the valence-band top, which frees 0.57 eV. The energy that the atoms then give to phonons is uncertain, since before they move the captured carrier may lie partly in a band, so it isn't given, and nor is what follows from it. Any error in HSE06's gap passes into these energies. This capture is at the level (0/−1), 0.57 eV above the valence-band top and 0.23 eV below the conduction-band bottom. That isn't among the levels above, since the state at a charge of 0 misses being stable by 0.06 eV where it comes nearest. In that state, with one unpaired electron and 70% of the atoms' spin on four Ru and one Sn, it has 3 Ru at 2.55 to 2.65 Å and 4 Ga at 2.83 to 3.09 Å, where Ga had 3 Ru at 2.46 to 2.57 Å and 4 Ga at 2.82 to 3.03 Å.", "This method gives each carrier all of its band edge's move from r²SCAN to HSE06, or none of it, though a carrier may really take a part. Carriers in a wide orbital are given all of it, which raises the calculated state by 0.1 eV at a charge of 0, and may be too much. That leaves the list of stable charges and the level (+1/−1) unsettled.", "These numbers aren't settled, and are only for information. The charges that came out stable are +1 and −1. Counted from the valence-band top, the runs put the level (+1/−1) at 0.63 eV.", "With the Fermi level less than 0.08 eV above the valence-band top its energy is below zero, so it would form until it had pushed the Fermi level back."]}, "run_times": {"this_property": ["Our DFT code, r²SCAN single point (16 atoms, 36 k-points): 17 s on 4 vCPUs (Intel Xeon).", "Our DFT code, HSE06 single point with band energies (16 atoms, 54 k-points, bands at 5 k-points): 3.5 min on 16 vCPUs (Intel Xeon).", "Our DFT code, r²SCAN single point with band energies (16 atoms, 5×5×5 k-mesh, bands at 4 k-points): 21 s on 4 vCPUs (Intel Xeon Platinum 8259CL).", "Our DFT code, r²SCAN DFPT Γ-point phonons, permittivity and Born charges with their ground state (16 atoms, 5×5×5 k-mesh, further k-points of its own for the field's response): 2.9 min on 16 vCPUs (AMD EPYC).", "pydefect, finite-size charge corrections, 12 runs: 2 to 3 s each on 4 vCPUs (AMD EPYC), summing to 34 s.", "Its runs, timed or not, include those on the perfect crystal, and any on an element, but not those behind its hull of competing phases."]}}